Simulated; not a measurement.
{"formula": "SrCl2", "space_group": "Fm-3m", "property": "the elastic constants, and the bulk, shear and Young's moduli", "method": {"name": "small strains, starting from the crystal as relaxed in BLYP", "program": "our DFT code", "run_in": "BLYP", "as_run": ["Our DFT code strained the relaxed crystal, in BLYP."], "in_general": "The cell is strained slightly along each independent direction, its atoms are relaxed, and the elastic constants are read from the stresses, in the ground state's own method and magnetic order. The moduli are Hill's means for a dense polycrystal at 0 K. They say how a perfect crystal gives at first, and nothing of when it yields or breaks. Our DFT code, VASP or ABINIT gives the forces and stresses, and our own scripts fit the constants to them. Outside our DFT code they also relax the atoms, and they correct VASP's stress for its cutoff."}, "notes": ["Our DFT code strained the relaxed crystal, in BLYP."], "caution": "Some of these results are doubtful; see the notes after them.", "structure": {"cell": {"a": 7.148}, "sites": [["Sr", "4a", 0, 0, 0], ["Cl", "8c", 0.25, 0.25, 0.25]], "relaxed_in": "BLYP", "starting_structure": "a measured one from the Crystallography Open Database"}, "values": {"bulk_modulus_in_GPa": 31, "shear_modulus_in_GPa": 12, "Young's_modulus_in_GPa": 32}, "notes_on_the_results": {"notes": ["Elastic constants in GPa (atoms relaxed under strains of about 1%): C₁₁ = 63.1, C₁₂ = 15.1, C₄₄ = 7.3.", "A polycrystal, by Hill's mean: bulk modulus 31.1 GPa, shear modulus 12.1 GPa, Young's modulus 32.1 GPa, Poisson's ratio 0.33. The crystal is so anisotropic that the mean is only a rough guide, since Reuss's and Voigt's bounds put the shear modulus between 10.2 and 14.0 GPa."]}, "run_times": {"this_calculation": ["Our DFT code, BLYP relaxation in a fixed cell for the elastic constants, 2 runs (3 atoms, 6×6×6 k-mesh, 3 steps): 6 to 9 s each on 4 vCPUs (Intel Xeon)."]}}